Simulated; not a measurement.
{"formula": "Ca4InO5", "space_group": "I4/m", "property": "surface energy and work function", "of": {"face": "(1 0 0)", "termination": "half a plane of InO, with CaO at 0.80 Å beneath it as cut"}, "method": {"name": "r²SCAN on a slab", "program": "dft", "known_error": "In our r²SCAN tests, work functions were 0.2 eV too low on average and up to 0.7 (37 faces of 16 crystals), and five elements' mean surface energies within 21% of measurement; compounds' are untested."}, "notes": ["The surface stress is rough: in our test on one face of a metal, it went from 0.8 to 1.9 N/m with the mesh and the thickness.", "The cut leaves half of one plane on each side, and a face that ends in a whole plane can have very different values.", "The cut breaks 16.4 Ca–O (2.37 to 2.44 Å) and 5.5 In–O (2.50 Å) bonds per nm², for the two new faces together.", "The slab is bare and stoichiometric. A learned potential (PET-OMat) chose its cut and starting positions, from which r²SCAN relaxed it. A reconstruction may have been missed, and no other thickness was tried."], "structure": {"cell": {"a": 7.665, "c": 4.774}, "sites": [["Ca", "8h", 0.1988, 0.3969, 0], ["In", "2a", 0, 0, 0], ["O", "2b", 0, 0, 0.5], ["O", "8h", 0.1049, 0.6908, 0]], "relaxed_in": "r²SCAN", "starting_structure": "a calculated one from the Alexandria database", "slab": {"atoms": 60, "thickness_A": 11.5, "surface_cell": {"a": 4.77, "b": 15.33, "gamma": 90.0}}}, "values": {"surface_energy_J_per_m2": 0.62, "work_function_eV": 2.58, "tensile_surface_stress_averaged_over_directions_N_per_m": 1.3, "outer_atoms_move_out_from_slab_middle_A": {"In": 0.38, "O": -0.32}}, "ground_state": {"method": "r²SCAN", "program": "dft", "energy_above_hull_meV_per_atom": 124, "magnetic_order": "none"}, "notes_on_the_results": {"notes": ["Another cut of this face gives 0.54 J/m²."]}, "run_times": {"this_property": ["The learned potential PET-OMat, first guess at the structure, which DFT may not use (10 atoms): 8 s on 4 vCPUs (AMD EPYC).", "The learned potential PET-OMat, screening and relaxations of candidate slabs, 4 runs (at most 112 atoms): from 70 s (1 face) to 4.4 min (14 faces) on 16 vCPUs, summing to 9.1 min.", "r²SCAN relaxation in a fixed cell, 4 runs (cell with vacuum): from 64 s (30 atoms, 40 k-points, 7 steps) to 4.2 min (60 atoms, 32 k-points, 11 steps) on 16 vCPUs (AMD EPYC), summing to 8.8 min.", "r²SCAN single point, 8 runs: from 34 s (10 atoms, 1,620 k-points) to 3.0 min (60 atoms, 60 k-points, cell with vacuum) on 16 vCPUs (AMD EPYC), summing to 11 min.", "Together these used 7.7 vCPU-hours.", "These runs were for 4 cuts of its faces together."]}}